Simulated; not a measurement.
{"formula": "AlN", "space_group": "P6_3mc", "property": "point defect", "of": {"defect": "N on Al's site"}, "method": {"name": "r²SCAN supercell at one k-point, searched from several starting structures in PBEsol, corrected for its size, and set against HSE06's band edges, with the energies of the states that are stable or nearly so from a larger supercell of 156 atoms", "program": "VASP 6.6.1, with our DFT code for the band edges and the permittivity, and pydefect 0.10.1 for the correction", "known_error": "This sort of defect wasn't checked systematically, but donors' levels deeper than 0.1 eV were 0.4 eV from measured ones on average, and anion vacancies' 0.6 eV; formation energies were 0.5 eV off for Schottky and Frenkel pairs, nearly all in halides, and a like calculation of neutral oxygen vacancies was 0.8 eV off; those tests had no larger supercell."}, "notes": ["Charges from +2 to −4 were calculated, in a supercell of 64 atoms whose images lie 9.6 Å apart. There, at one mean-value k-point, away from Γ, VASP relaxed 26 defect structures with PBEsol, and then, with r²SCAN, the best at each charge that the defect held. A relaxation stops, often at its first step in the second functional, once it is predicted to gain under 4 meV more in the first or 8 meV in the second, and that gain is counted. One that runs out of steps may have up to 50 meV left. The size correction (after Kumagai and Oba) uses a static permittivity of 7.7 to 9.1 by axis.", "N₂ is taken as no richer than at 1000 K and 1 bar, and all else is at 0 K.", "The remaining notes are on the crystal's structure and ground state.", "The gap in r²SCAN is typically 20 to 30% too narrow, by our tests."], "caution": "Some of these results are doubtful; see the notes after them.", "values": {"host_band_gap_eV": 5.6, "stable_charges": [2, 1, 0, -1, -3, -4], "further_charges_may_be_stable": true, "transition_levels": [{"charges": "+2/+1", "above_valence_band_eV": 1.28, "below_conduction_band_eV": 4.32}, {"charges": "+1/0", "above_valence_band_eV": 2.49, "below_conduction_band_eV": 3.11}, {"charges": "0/-1", "above_valence_band_eV": 2.78, "below_conduction_band_eV": 2.82}, {"charges": "-1/-3", "above_valence_band_eV": 3.78, "below_conduction_band_eV": 1.82}, {"charges": "-3/-4", "above_valence_band_eV": 5.32, "below_conduction_band_eV": 0.28}], "formation_energy_with_fermi_level_at_valence_band_top_eV": {"+2": 5.66, "+1": 6.94, "0": 9.43, "-1": 12.21, "-2": 16.07, "-3": 19.76, "-4": 25.09}, "formation_energy_with_fermi_level_in_mid_gap_eV": 9.41, "growth_for_these_energies": {"favours_the_defect": "most", "chemical_potentials_from_elements_at_0_K_eV": {"N": -1.03, "Al": -2.23}, "in_equilibrium_with": ["N₂ gas at 1000 K and 1 bar"]}, "opposite_growth": {"chemical_potentials_from_elements_at_0_K_eV": {"N": -3.26, "Al": 0.0}, "in_equilibrium_with": ["elemental Al"], "adds_to_formation_energy_eV": 4.46}, "unpaired_electrons": {"+2": 0, "+1": 1, "0": 0, "-1": 1, "-3": 1, "-4": 0}, "capture_of_a_carrier": {"charge_before": 0, "captures": "electron", "zero_phonon_line_eV": 2.82, "relaxation_energy_eV": 2.4, "mean_phonon_energy_meV": 45, "huang_rhys_factor": 53.3, "classical_barrier_to_nonradiative_capture_eV": 0.02, "emission_peak_if_radiative_eV": null, "emission_width_at_300_K_eV": null}}, "structure": {"cell": {"a": 3.107, "c": 4.979}, "sites": [["Al", "2b", "1/3", "2/3", 0], ["N", "2b", "1/3", "2/3", 0.3816]], "relaxed_in": "r²SCAN", "starting_structure": "a measured one from the Crystallography Open Database"}, "ground_state": {"method": "r²SCAN", "program": "our DFT code", "energy_above_hull_meV_per_atom": 0, "magnetic_order": "none"}, "notes_on_the_results": {"notes": ["Aligned by the mean electrostatic potential, HSE06's valence-band top lies 0.67 eV below r²SCAN's, and its conduction-band bottom 0.02 eV above r²SCAN's, whose gap is 4.91 eV with the supercell's settings. Unless it is said below, a deep level stays put while those edges move, so its depth changes by that edge's shift.", "With r²SCAN, VASP also relaxed the states that are stable or nearly so in a larger supercell, of 156 atoms whose images lie 12.3 Å apart, and corrected them likewise. That changed their energies by +0.01 eV at +2, +0.01 eV at +1, +0.12 eV at 0, +0.11 eV at −1, −0.30 eV at −2, 0.00 eV at −3 and +0.07 eV at −4. The results include those changes, while the structures, the relaxation that follows a capture and any other state's energy are the first cell's. Counting from the valence-band top, the first cell alone gave (+2/+1) at 1.27 eV; (+1/0) at 2.38 eV; (0/−1) at 2.79 eV; (−1/−3) at 3.83 eV; (−3/−4) at 5.26 eV. A still larger cell might move (+1/0) and the formation energy by up to as much again, either way.", "The level (−1/−3) takes more than one electron at once, but there the charge −2 lies 0.09 eV higher, so near that a negative U isn't shown.", "At a charge of +2, it has 4 N at 1.56 Å, where Al had 4 N at 1.89 Å. At a charge of +1, with one unpaired electron and 80% of the atoms' spin on two N, it has 3 N at 1.50 Å, where Al had 4 N at 1.89 Å, and lies 0.3 Å off the site. At a charge of 0, it has 3 N at 1.58 Å, where Al had 4 N at 1.89 Å. At a charge of −1, with one unpaired electron and 74% of the atoms' spin on one N, it has 2 N at 1.51 Å, where Al had 4 N at 1.89 Å, and lies 0.6 Å off the site. At a charge of −3, with one unpaired electron and 65% of the atoms' spin on one N, it has 1 N at 1.43 Å, where Al had 4 N at 1.89 Å, and lies 1.4 Å off the site.", "At a charge of −2 it or the atoms near it can rearrange, but the best such structure that was found misses being stable by 0.09 eV where it comes nearest: it has 1 N at 1.50 Å, where Al had 4 N at 1.89 Å, and lies 0.9 Å off the site.", "At a charge of 0 the defect can capture an electron from the conduction-band bottom, which frees 2.82 eV. The atoms then move, by 3.5 amu^½ Å in mass-weighted distance, and give 2.40 eV to phonons, so the emission peaks at 0.42 eV. Of that relaxation, 0.23 eV is the correction for the cell's size, mostly for the ions' polarisation beyond it. The motion and its forces are only those within the cell. By the forces that set off that motion, the phonons' mean energy is 45 meV, and so the Huang–Rhys factor is 53. That makes the band 0.77 eV wide at half its height in the cold, and 0.92 eV at 300 K. The two states' parabolas cross 0.02 eV up, which is the classical barrier to capture without light. Any error in HSE06's gap passes into these energies. Stiff modes rule the phonons' mean energy, so the Huang–Rhys factor is a lower bound. By these energies so much of what the capture frees goes to phonons that it would hardly give light, so its peak and width are only for information. In our tests in GaN, this method's emission peaks were 0.15 to 0.9 eV too low.", "That near the conduction-band bottom, and at so high a charge, (−3/−4) may not lie in the gap at all, given the error of the correction for the cell's size.", "The size correction reaches 4.5 eV in the first supercell, so the energy at a charge of −3 and −4 is less sure. Its structure at a charge of −4 isn't described here, and may differ by bonds that are broken or made. Only the nearest neighbours are listed, so longer bonds may be left out. HSE06 often makes so wide a gap too narrow, by a few tenths of an eV or, in the widest, by over 2 eV, so levels may lie further from one edge or both than is given, and one just inside the true gap may be missed. The edges' error also passes into the formation energies of charged states, and of those with a shallow or localised carrier.", "The remaining notes are on the crystal's structure and ground state.", "Only estimates put some other structures of this formula higher, so one may still be lower. They rest partly on a stored DFT result in our DFT code's r²SCAN, and partly on structures that a learned potential relaxed, and DFT didn't."]}, "run_times": {"this_property": ["Our DFT code, r²SCAN single point (4 atoms, 320 k-points): 4 s on 4 vCPUs (AMD EPYC).", "Our DFT code, HSE06 single point (4 atoms, 144 k-points): 3 s on 16 vCPUs (AMD EPYC).", "Our DFT code, r²SCAN single point with band energies (4 atoms, 600 k-points, bands at 4 k-points): 4 s on 4 vCPUs (AMD EPYC).", "Our DFT code, r²SCAN DFPT Γ-point phonons, permittivity and Born charges with their ground state (4 atoms, 320 k-points, 320-point k-mesh for the density and further k-points of its own for the field's response): 8 s on 4 vCPUs (Intel Xeon).", "pydefect, finite-size charge corrections, 35 runs: 2 to 3 s each on 4 vCPUs (Intel Xeon), summing to 72 s.", "Its runs, timed or not, include those on the perfect crystal, and any on an element, but not those behind its hull of competing phases."]}}